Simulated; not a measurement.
{"formula": "Mg4Ni3Rh", "space_group": "R-3m", "property": "Bader charges", "method": {"name": "r²SCAN, with Bader's analysis of the density", "program": "our DFT code", "known_error": "In our tests on over 100 crystals, our DFT code's and VASP's mean charges of an element differed by 0.01 e in the median, and by about 0.3 e at most, in perchlorates, where our DFT code's match a calculation with all the electrons."}, "notes": ["Sites are numbered by element in the order of the structure's list, and are given only where an element's atoms differ by 0.05 e or more.", "A Bader charge is not an oxidation state: in a salt it's usually smaller, and in an alloy it also counts how the atoms share the space.", "Our own script averages the atoms' charges, and gives any maximum of the density on a bond between two like atoms of a non-metal or metalloid to those atoms.", "Electrons between the atoms, as in an electride, count as an atom's unless the density has a maximum there."], "structure": {"cell": {"a": 4.286, "c": 20.98}, "sites": [["Mg", "6c", 0, 0, 0.1243], ["Mg", "6c", 0, 0, 0.3744], ["Ni", "3a", 0, 0, 0], ["Ni", "6c", 0, 0, 0.2507], ["Rh", "3b", 0, 0, 0.5]], "relaxed_in": "r²SCAN", "starting_structure": "a calculated one from the Alexandria database"}, "values": {"mean_charges_e": {"Mg": 1.57, "Ni": -1.41, "Rh": -2.04}, "charges_of_unlike_sites_e": {"Ni1": -1.55, "Ni2": -1.34}, "mean_basin_volumes_Å3": {"Mg": 5.3, "Ni": 21.2, "Rh": 26.5}}, "ground_state": {"method": "r²SCAN", "program": "our DFT code", "energy_above_hull_meV_per_atom": 50, "magnetic_order": "none"}, "run_times": {"this_property": ["Our DFT code, r²SCAN single point with Bader charges (8 atoms, 864 k-points): 17 s on 4 vCPUs (AMD EPYC)."]}}